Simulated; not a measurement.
{"fragment": "NH3", "formula": "H3N", "covered_by": "PhEt*, 3 in the cell, or 1.8 a nm²", "abbreviations": {"PhEt": "ethylbenzene, C8H10"}, "face": "Ru(10-15)", "about": "Part of a network of reactions for the thermal atomic layer deposition of Ru on itself. The slab was cut from the crystal at rev-vdW-DF2's lattice (a = 2.711, c = 4.276 Å), and is 7.2 Å thick, with its lowest 50% of atoms held. It has narrow (0001) terraces, between steps of both close-packed sorts. In rev-vdW-DF2's tests of this slab with Cl, CO and an adatom, a finer k-mesh than the energies' moved an energy of adsorption by up to 0.01 eV (0.6%), a wider cell (where the site was the same) by 0.01 eV (0.6%), and more held layers by 0.13 eV (7.0%), where the percentages are of those energies' mean size.", "method": "Plane-wave PAW DFT in our DFT code. rev-vdW-DF2 made the structures and vibrations, from starts that learned potentials proposed, and r²SCAN+rVV10, optB88-vdW and RPBE are single points on those structures. optB88-vdW is close kin to rev-vdW-DF2, so their agreement shows little. RPBE has no dispersion, so it binds large fragments too weakly, to the slab and to each other. A star marks what is adsorbed. Energies are electronic, with no zero-point energy unless they say so. PET-MAD ran with D3 dispersion. The slab is Ru100, with its lowest 50 atoms held, in a cell of 1.69 nm² by 25 Å, with a dipole correction. Its k-mesh is 2×2 shifted for structures and 2×2 shifted for energies, which are extrapolated from a Gaussian smearing of 0.2 eV. Each energy had a search for lower electronic states. rev-vdW-DF2's also tested for a magnet, and the other methods have spin only where it found one. In a bond or a structure the slab's atoms are marked (s) and the layer's (l), and z is from the slab's highest atom under the layer alone. Atoms count as bonded within 1.22 times the sum of their covalent radii plus 0.1 Å, and hollows of different stacking aren't told apart. Wavenumbers are with the slab held still, so by the reduced mass the stretch of a bond to one of its atoms is too low, by up to about half where that atom is much the lighter. The layer is held still too, so the stretch of a heavy atom's bond to one of its light atoms can be several times too low. The layer's copies are spectators, and whatever the equation names is added to them. Every structure has that same count, which stay whole on the slab but are arranged anew, and its energy is taken against the layer alone, as its own search arranged it, which needn't be the lowest way. What is added can squeeze the spectators into the rest of a small cell, which can cost more than on a wide face at this coverage. Only a metal atom that is added, bare or in a complex, may bond to spectators, and not if one of its ligands is their like. Any other bond to one counts as another species, and so as another step. Whether such a layer would form, or last at a process's temperature, isn't tested here.", "the_layer_alone_in_rev-vdW-DF2": {"copies_by_their_bonds": {"C to 1 Ru (×6)": 2, "C to 1 Ru (×5)": 1}}, "known_errors": ["Against 9 binding energies of H, O and small molecules on Ru, Rh and Ir, derived from measurements, the mean absolute error was 0.33 eV (29% of the mean size) in rev-vdW-DF2, 0.49 (43%) in r²SCAN+rVV10, 0.33 (29%) in optB88-vdW and 0.29 (25%) in RPBE. In rev-vdW-DF2, all of them were too strong. RPBE's error is mostly that of NH₃ and two alkanes, which it binds too weakly or not at all. In rev-vdW-DF2, 7 differences between them of over 0.2 eV (0.61 on average) were 25% off, and 100% had the right sign. So rev-vdW-DF2 missed our pass mark (0.2 eV and 25%, with differences under 50% off and 85% right in sign). Trends between faces are barely tested. No measured case had a halogen, a precursor or a large ligand, or was on Mo or a compound.", "That check is of clean faces. Among spectators only two values were checked, water's binding among O on Ru and CO's barrier to burning among O on Rh (with 0.44 of a layer, against the measured 0.5), and the mean absolute error was 0.18 eV (20% of the mean size) in rev-vdW-DF2, 0.33 (37%) in r²SCAN+rVV10, 0.18 (21%) in optB88-vdW and 0.27 (30%) in RPBE. These are too few for a pass.", "A lower arrangement may exist. A fragment that is no step's reactant has seldom had such a start.", "Of 161 random states and tops on covered faces, a search twice as long from another seed found one lower by over 0.1 eV for 29 (18%), by 1.12 eV at most, and only a higher one for 25. It found one for 1 of the 2 that had none.", "In 14 random cases with no spin in the narrower cells, VASP's r²SCAN+rVV10 gave the saddles' heights over their two ends within 0.008 eV of this program's on average (1.0% of their mean size), and 0.04 eV at worst."], "search": "The learned potential PET-MAD relaxed 66 starts, and then 32 changes to the lowest. Another learned potential relaxed the lowest again. DFT relaxed 4 of the proposed structures.", "reaction": "NH3(g) → NH3*", "its_energy_eV": {"covered": {"rev-vdW-DF2": -0.95, "r²SCAN+rVV10": -1.03, "optB88-vdW": -0.95, "RPBE": -0.49, "range": "0.54 eV, 63% of their mean size (0.08 eV without RPBE)", "signs": "agree"}, "clean": {"rev-vdW-DF2": -1.35, "r²SCAN+rVV10": -1.48, "optB88-vdW": -1.33, "RPBE": -0.85}}, "rise_from_the_clean_face_eV": {"rev-vdW-DF2": 0.4, "r²SCAN+rVV10": 0.45, "optB88-vdW": 0.38, "RPBE": 0.36, "range": "0.09 eV, 23% of their mean size (0.07 eV without RPBE)", "signs": "agree"}, "in_rev-vdW-DF2": {"bonded": "N to 1 Ru", "bonded_on_the_clean_face": "N to 1 Ru", "bonds_to_the_slab_Å": {"N1–Ru(s)": [2.21]}, "own_bonds_Å": {"N1–H2": 1.02, "N1–H3": 1.02, "N1–H4": 1.02}, "bader_charge_e": 0.1, "bader_charges_e": {"N1": -1.02, "H2": 0.37, "H3": 0.38, "H4": 0.37}, "work_function_eV": {"the_layer_alone": 3.6, "with_it": 3.29}, "wavenumbers_cm-1": "80 95 138 325 532 549 1105 1565 1581 3300 3419 3430", "to_the_nearest_spectators_Å": ["H3–H(l) 2.37", "H4–H(l) 2.61", "H3–H(l) 2.94"], "structure_Å": "N1 0.00 0.00 2.12; H2 0.88 -0.50 2.28; H3 0.15 0.99 2.34; H4 -0.72 -0.37 2.75; Ru(s) -0.50 -0.20 -0.02; H(l) -1.38 2.13 3.75; H(l) -2.69 -1.40 1.38; H(l) 2.26 2.71 1.23"}, "notes": ["Some of the clean face's values are from a cell of another width."], "run_times": ["a search for a fragment's layers with the learned potential PET-MAD (190 atoms): 4,506 s on 16 vCPUs (AMD EPYC).", "anneals by molecular dynamics, and relaxations with a learned potential, and not DFT (154 atoms): 36 s on one shared H100.", "relaxations with a learned potential, and not DFT, 2 runs (154 to 158 atoms): 2 s each on one shared H100.", "rev-vdW-DF2 relaxation of a slab in our DFT code, 8 runs (154 to 158 atoms): 622 to 1,438 s each on 16 vCPUs (AMD EPYC, Intel Xeon).", "rev-vdW-DF2 single point on a slab in our DFT code, with a search for lower electronic states, 4 runs (154 to 158 atoms): 62 to 2,157 s each on 16 vCPUs (AMD EPYC, Intel Xeon).", "a search for a fragment's poses with the learned potential PET-MAD (104 atoms): 125 s on 16 vCPUs (Intel Xeon).", "a search for a fragment's poses among spectators with the learned potential PET-MAD (158 atoms): 730 s on 16 vCPUs (Intel Xeon).", "r²SCAN+rVV10 single point on a slab in our DFT code, with a search for lower electronic states, 2 runs (154 to 158 atoms): 461 to 488 s each on 16 vCPUs (AMD EPYC, Intel Xeon).", "optB88-vdW single point on a slab in our DFT code, with a search for lower electronic states, 2 runs (154 to 158 atoms): 75 to 121 s each on 16 vCPUs (AMD EPYC).", "RPBE single point on a slab in our DFT code, with a search for lower electronic states, 2 runs (154 to 158 atoms): 80 to 196 s each on 16 vCPUs (AMD EPYC, Intel Xeon).", "rev-vdW-DF2 force constants of an adsorbate by finite differences in our DFT code (158 atoms): 993 s on 16 vCPUs (AMD EPYC)."]}